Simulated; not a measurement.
{"material": "amorphous SiO₂/largely crystalline HfO₂ with an oxide layer of 75% In and 25% Ho", "family": "dipole layers between amorphous silica and largely crystalline hafnia", "design": {"dopant": "Ho", "codopant": "In", "share": 75}, "added_cations_1e14_per_cm2": {"Ho": 1.81, "In": 5.44}, "method": "Learned potentials made this structure. NEP89 quenched the two films, and PET-MAD relaxed them, and then, with every mass set to 25 u, melted the middle of the stack at 5000 K, held it at 3200 K for 4.5 ps, cooled it to 1400 K in 9 ps and then to 100 K, and relaxed it. r²SCAN in our DFT code at 500 eV (PAW, Γ point, dipole correction) then relaxed it for up to 12 steps, towards 0.12 eV/Å. Atoms tagged 0 stayed where the potentials put them, and those tagged 2 moved as one body. The undoped stacks' and crystalline oxides' values were calculated beforehand in our DFT code, with the same PAW files. A threshold shift is the vacuum step of a blank, which is the same stack with a layer of HfO₂, less this stack's. The learned potential is poor for open 4f shells, so it melted Y in place of Ho, and only the DFT relaxation tells the two apart. There Ho is trivalent, with its 4f electrons held in the core, so their levels are left out of the gap.", "check_against_measurements": "This method missed its check: for six elements, differences between mean shifts were 0.32 V off, where 0.25 was allowed and predicting no change gives 0.44. That supports a large change's direction, and not its size. The other quantities are unchecked. No measured shift was compared for Ho. No measured shift was compared for In.", "limits": "There is no silicon channel, gate metal or fixed charge, and the layer was put at the interface by hand. The potentials have no explicit long-range electrostatics. PET-MAD's energies favour large dipoles more than r²SCAN's do, so it probably exaggerates differences between layers. The slab's free faces can set its gap. The melt's height is fixed by an assumed volume for each oxide, which the added thickness mostly repeats.", "note": "This is one small glass. Its step scatters from glass to glass by 0.6 to 1.2 V, depending on the layer, so only the mean of many is a prediction. A state's shares are as our DFT code divides it among the atoms, and another division would give other shares.", "caution": "Some of these results are doubtful; see the notes after them.", "zero_of_the_shifts": "The blank only adds HfO₂ to HfO₂, which should shift nothing, yet its vacuum step lies 0.26 ± 0.05 V from that of the stack with no layer, for an unknown cause. So the zero of these shifts is unsure by about that much, and those from the blank were mostly more negative than the measured ones. This layer's mean shift is negative from the blank and positive from the stack with no layer, so the calculation doesn't show which way it moves a threshold.", "threshold_shift_of_all_cells_V": {"mean": -0.193, "standard_error": 0.067, "cells": 126, "mean_from_the_stack_with_no_layer": 0.059}, "r2SCAN": {"vacuum_step_hafnia_less_silica_eV": -1.719, "slab_gap_eV": 2.728, "highest_filled_state_shares": {"Si": 0.03, "O": 0.94, "Hf": 0.0, "In": 0.01, "Ho": 0.01}, "lowest_empty_state_shares": {"Si": 0.01, "O": 0.54, "Hf": 0.06, "In": 0.37, "Ho": 0.02}, "threshold_shift_V": 0.175, "largest_force_left_eV_per_angstrom": 0.617, "dopants": {"Ho": {"effective_coordination_number": 4.83, "oxygen_bond_angstrom": 2.238, "share_of_its_oxygens_on_Si": 0.6, "share_of_its_oxygens_on_Hf": 0.3}, "In": {"effective_coordination_number": 4.55, "oxygen_bond_angstrom": 2.134, "share_of_its_oxygens_on_Si": 0.19, "share_of_its_oxygens_on_Hf": 0.67}}, "Si_O_Si_bridges": 44, "oxygens_on_one_Si": 8, "O_O_bonds": 0}, "structure_from_the_learned_potentials": {"cell_angstrom": [10.5, 10.5, 29.0], "elements": "Si O Si Si Si O O O O Si O O Si O O O O O Si O O Si O O Si Si O Si O Si O O O O Si O O Si O Si O O O Si Si O Si Si Si O Si O O O Si O O O O O O O O Si O O O O O Si O O Hf O Hf O O O O O O Hf O O O Hf Hf O Hf O O Hf Hf Hf O O Hf O Hf O O Hf Hf Hf O Hf O O O Hf O O Hf Hf Hf O O O O O O Hf O O Hf O O O O O O O O O O Hf O O Hf Hf O O O O O O In Ho O O In O In O Ho O O In O O In O In O", "tags": "00001001110001000001110011011001110110111000011011000011100110111100100022121212221221212222211121112112212222112212212112211122222111111211111111111111111111111111", "positions_angstrom": [[8.664, 9.329, 6.258], [10.185, 8.838, 6.197], [7.684, 6.596, 6.111], [7.259, 2.282, 8.537], [9.588, 7.126, 12.002], [2.057, 10.131, 6.179], [5.978, 1.662, 7.743], [2.648, 5.525, 11.306], [6.185, 9.429, 12.569], [2.858, 2.405, 9.074], [9.453, 3.037, 5.264], [3.985, 9.291, 7.654], [4.941, 5.082, 6.284], [9.948, 10.156, 9.389], [10.035, 4.465, 7.513], [1.264, 8.725, 8.243], [8.048, 9.364, 7.778], [1.68, 3.224, 8.31], [7.469, 8.053, 8.578], [3.082, 2.876, 13.432], [3.653, 7.354, 9.685], [2.019, 10.047, 12.158], [6.226, 5.941, 5.768], [8.746, 0.332, 5.648], [5.313, 4.354, 9.181], [4.005, 6.369, 10.959], [8.416, 2.32, 7.422], [8.49, 10.284, 10.126], [4.25, 3.167, 9.149], [5.539, 1.998, 6.198], [4.389, 0.881, 5.927], [0.235, 6.028, 12.373], [10.254, 7.825, 10.623], [7.691, 1.114, 9.583], [3.386, 0.126, 6.968], [2.563, 2.193, 10.658], [0.474, 4.945, 9.952], [2.026, 5.938, 6.132], [8.732, 0.034, 11.663], [5.049, 10.224, 11.684], [6.817, 3.712, 9.151], [6.88, 1.986, 5.275], [7.811, 8.13, 5.51], [4.512, 8.522, 8.956], [0.859, 4.606, 8.427], [5.737, 4.888, 14.317], [2.092, 2.414, 12.18], [1.22, 8.806, 6.621], [1.116, 5.07, 11.436], [5.131, 5.264, 10.489], [9.922, 4.499, 5.884], [8.8, 5.603, 5.489], [1.813, 5.718, 7.733], [5.887, 7.891, 8.437], [10.436, 9.128, 14.045], [0.999, 3.625, 12.204], [5.525, 1.276, 11.909], [4.932, 5.23, 7.888], [3.539, 5.602, 5.666], [1.728, 9.602, 10.634], [1.41, 1.012, 12.571], [0.9, 5.006, 5.368], [4.871, 9.646, 10.152], [0.539, 9.009, 9.705], [7.791, 8.715, 10.041], [9.391, 8.149, 13.267], [4.967, 3.49, 5.974], [1.839, 7.519, 5.879], [1.275, 9.043, 13.153], [8.409, 1.913, 5.851], [7.998, 6.759, 7.726], [3.024, 1.074, 8.212], [6.248, 5.234, 22.21], [7.36, 3.484, 21.919], [4.989, 10.387, 19.501], [10.081, 10.481, 21.722], [8.622, 1.578, 16.579], [7.69, 1.734, 23.733], [5.74, 1.817, 19.992], [4.882, 1.731, 23.685], [10.08, 3.476, 21.718], [3.584, 10.481, 23.308], [9.147, 6.459, 17.897], [2.112, 10.48, 21.916], [7.361, 10.486, 21.92], [9.786, 10.292, 19.66], [0.996, 1.731, 22.199], [6.046, 5.188, 20.144], [0.998, 8.731, 22.201], [2.44, 8.732, 23.731], [2.439, 1.734, 23.725], [8.836, 3.481, 23.306], [0.998, 5.23, 22.2], [4.73, 3.682, 19.6], [3.791, 5.596, 19.039], [0.909, 8.789, 20.073], [6.249, 8.735, 22.208], [2.561, 4.625, 16.377], [10.258, 7.143, 19.531], [8.266, 3.847, 18.618], [4.832, 10.484, 21.726], [5.244, 6.992, 19.505], [7.233, 2.118, 17.824], [8.835, 10.483, 23.308], [7.692, 5.232, 23.736], [9.97, 0.164, 16.273], [10.134, 1.732, 23.678], [4.882, 5.232, 23.684], [2.11, 6.981, 21.918], [6.246, 1.734, 22.209], [1.187, 1.621, 16.163], [3.369, 9.299, 16.483], [3.584, 6.98, 23.31], [3.582, 3.481, 23.309], [2.301, 8.964, 18.048], [10.079, 6.98, 21.718], [4.882, 8.731, 23.681], [1.389, 7.052, 18.167], [2.439, 5.231, 23.73], [7.409, 2.925, 13.127], [9.594, 0.05, 14.247], [8.838, 6.981, 23.309], [7.692, 8.737, 23.735], [8.876, 8.582, 19.666], [2.026, 5.073, 18.216], [5.485, 3.399, 17.783], [4.831, 6.981, 21.725], [10.134, 5.229, 23.675], [4.831, 3.481, 21.726], [2.111, 3.483, 21.913], [10.134, 8.726, 23.677], [3.867, 8.431, 19.147], [0.29, 3.778, 17.88], [6.137, 8.765, 20.1], [0.642, 1.71, 20.016], [7.735, 7.699, 16.739], [0.528, 5.18, 20.012], [7.36, 6.985, 21.925], [9.849, 3.271, 19.657], [9.121, 4.687, 16.852], [5.975, 0.349, 17.787], [8.162, 6.194, 15.457], [6.408, 8.427, 15.348], [2.827, 3.293, 19.029], [10.067, 4.247, 15.066], [8.63, 1.455, 19.342], [5.73, 4.949, 16.384], [7.579, 0.71, 13.246], [8.16, 6.3, 12.217], [4.61, 7.09, 12.23], [5.287, 2.775, 13.513], [8.599, 9.41, 17.085], [1.49, 3.399, 15.107], [6.127, 6.712, 17.645], [6.398, 7.397, 13.281], [3.598, 10.058, 12.429], [3.146, 0.3, 18.847], [1.823, 1.718, 18.149], [0.312, 8.858, 15.58], [0.578, 10.329, 18.032], [5.16, 10.075, 15.904], [5.806, 1.171, 14.823], [8.134, 4.604, 13.965], [7.47, 3.776, 16.223]]}, "structure_after_r2SCAN": {"cell_angstrom": [10.5, 10.5, 29.0], "elements": "Si O Si Si Si O O O O Si O O Si O O O O O Si O O Si O O Si Si O Si O Si O O O O Si O O Si O Si O O O Si Si O Si Si Si O Si O O O Si O O O O O O O O Si O O O O O Si O O Hf O Hf O O O O O O Hf O O O Hf Hf O Hf O O Hf Hf Hf O O Hf O Hf O O Hf Hf Hf O Hf O O O Hf O O Hf Hf Hf O O O O O O Hf O O Hf O O O O O O O O O O Hf O O Hf Hf O O O O O O In Ho O O In O In O Ho O O In O O In O In O", "tags": "00001001110001000001110011011001110110111000011011000011100110111100100022121212221221212222211121112112212222112212212112211122222111111211111111111111111111111111", "positions_angstrom": [[8.664, 9.329, 6.258], [10.185, 8.838, 6.197], [7.684, 6.596, 6.111], [7.259, 2.282, 8.537], [9.57, 6.991, 11.661], [2.057, 10.131, 6.179], [5.978, 1.662, 7.743], [2.728, 5.562, 11.388], [6.157, 9.685, 12.512], [2.853, 2.406, 9.05], [9.453, 3.037, 5.264], [3.985, 9.291, 7.654], [4.941, 5.082, 6.284], [9.927, 10.143, 9.43], [10.035, 4.465, 7.513], [1.264, 8.725, 8.243], [8.048, 9.364, 7.778], [1.68, 3.224, 8.31], [7.469, 8.053, 8.578], [3.124, 2.824, 13.282], [3.662, 7.332, 9.668], [1.984, 9.935, 12.209], [6.226, 5.941, 5.768], [8.746, 0.332, 5.648], [5.313, 4.352, 9.177], [4.082, 6.4, 10.959], [8.416, 2.32, 7.422], [8.456, 10.302, 10.142], [4.224, 3.189, 9.183], [5.539, 1.998, 6.198], [4.389, 0.881, 5.927], [0.274, 6.078, 12.273], [10.23, 7.657, 10.311], [7.667, 1.105, 9.56], [3.386, 0.126, 6.968], [2.458, 2.11, 10.576], [0.543, 4.92, 9.967], [2.026, 5.938, 6.132], [8.652, 0.098, 11.662], [4.948, 10.325, 11.609], [6.816, 3.714, 9.14], [6.88, 1.986, 5.275], [7.811, 8.13, 5.51], [4.512, 8.522, 8.956], [0.859, 4.606, 8.427], [5.798, 4.92, 13.853], [2.109, 2.323, 12.104], [1.22, 8.806, 6.621], [1.204, 5.069, 11.434], [5.161, 5.254, 10.494], [9.922, 4.499, 5.884], [8.8, 5.603, 5.489], [1.813, 5.718, 7.733], [5.887, 7.891, 8.437], [10.204, 8.986, 13.734], [1.055, 3.61, 12.196], [5.158, 1.419, 11.636], [4.932, 5.23, 7.888], [3.539, 5.602, 5.666], [1.642, 9.468, 10.703], [1.423, 0.936, 12.552], [0.9, 5.006, 5.368], [4.822, 9.656, 10.119], [0.511, 8.975, 9.658], [7.771, 8.704, 10.061], [9.21, 8.165, 12.764], [4.967, 3.49, 5.974], [1.839, 7.519, 5.879], [1.23, 8.904, 13.217], [8.409, 1.913, 5.851], [7.998, 6.759, 7.726], [3.024, 1.074, 8.212], [6.357, 5.256, 21.619], [7.469, 3.506, 21.328], [5.138, 10.417, 18.952], [10.19, 10.504, 21.131], [8.384, 1.418, 15.581], [7.8, 1.757, 23.142], [5.884, 1.858, 19.409], [4.991, 1.754, 23.094], [10.189, 3.499, 21.127], [3.693, 10.504, 22.717], [9.285, 6.572, 17.395], [2.221, 10.503, 21.325], [7.47, 10.508, 21.329], [9.83, 10.237, 18.986], [1.105, 1.753, 21.608], [6.177, 5.214, 19.559], [1.107, 8.754, 21.61], [2.549, 8.755, 23.14], [2.548, 1.756, 23.134], [8.945, 3.504, 22.715], [1.107, 5.252, 21.609], [4.869, 3.716, 19.006], [4.007, 5.636, 18.321], [1.039, 8.825, 19.477], [6.358, 8.758, 21.617], [2.612, 4.687, 15.828], [10.415, 7.148, 19.013], [8.328, 3.888, 18.016], [4.941, 10.506, 21.134], [5.432, 7.028, 18.914], [7.264, 2.157, 17.089], [8.944, 10.506, 22.717], [7.802, 5.255, 23.145], [9.991, 0.307, 15.859], [10.243, 1.755, 23.087], [4.991, 5.255, 23.093], [2.219, 7.004, 21.327], [6.355, 1.757, 21.618], [1.084, 1.723, 15.752], [3.441, 9.256, 15.947], [3.694, 7.003, 22.719], [3.691, 3.504, 22.718], [2.448, 8.964, 17.592], [10.188, 7.003, 21.127], [4.991, 8.753, 23.09], [1.537, 7.086, 17.609], [2.548, 5.254, 23.139], [7.426, 2.878, 12.728], [9.763, 0.048, 13.884], [8.947, 7.004, 22.718], [7.801, 8.76, 23.144], [9.013, 8.504, 19.322], [2.163, 5.123, 17.656], [5.588, 3.447, 17.176], [4.94, 7.004, 21.134], [10.243, 5.252, 23.084], [4.94, 3.504, 21.135], [2.22, 3.506, 21.322], [10.243, 8.749, 23.086], [4.021, 8.468, 18.665], [0.341, 3.914, 17.307], [6.304, 8.806, 19.509], [0.728, 1.738, 19.427], [8.117, 7.952, 16.291], [0.69, 5.207, 19.453], [7.469, 7.007, 21.334], [9.928, 3.292, 19.04], [9.168, 4.832, 16.33], [6.06, 0.386, 17.225], [8.113, 6.302, 14.986], [6.818, 8.791, 14.948], [2.936, 3.344, 18.49], [10.042, 4.321, 14.576], [8.832, 1.517, 18.486], [5.919, 5.134, 15.896], [7.655, 0.84, 13.341], [8.186, 6.142, 11.843], [4.793, 7.207, 12.12], [5.295, 2.89, 13.154], [8.782, 9.714, 17.119], [1.437, 3.496, 14.665], [6.367, 6.878, 17.094], [6.671, 7.629, 12.96], [3.566, 9.935, 12.439], [3.3, 0.333, 18.31], [1.953, 1.722, 17.664], [-0.509, 8.541, 15.278], [0.772, 10.295, 17.442], [5.177, 10.131, 15.373], [5.776, 1.407, 14.602], [8.102, 4.623, 13.476], [7.572, 3.816, 15.661]]}, "notes_on_the_results": {"known_limit": "Where our DFT code holds a lanthanide's 4f shell in the core, it uses pslibrary's PAW files with an added f projector. That projector was set by agreement with VASP, so a repeat in VASP isn't wholly independent. "}, "run_times": ["melt and quench of 2 cells with the learned potential PET-MAD, 64 runs (164 atoms): 1,989 to 6,169 s each on 4 vCPUs (AMD EPYC, Intel Xeon).", "r²SCAN relaxation in our DFT code, 128 runs (164 atoms): 141 to 1,187 s each on 16 vCPUs (AMD EPYC, Intel Xeon).", "HSE06 single point in our DFT code, 4 runs (164 atoms): 423 to 1,317 s each on 16 vCPUs (AMD EPYC, Intel Xeon)."]}